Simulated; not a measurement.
{"step": "SiCl3* → SiCl2* + Cl*", "face": "MnP-type RhSi(011)", "about": "Part of a network of reactions for the thermal atomic layer deposition of RhSi on itself. The slab was cut from the crystal at rev-vdW-DF2's lattice (a = 5.570, b = 3.107, c = 6.393 Å), and is 7.0 Å thick, with its lowest 50% of atoms held and Si outermost. In rev-vdW-DF2 it had the lowest surface energy of 38 endings of 9 low-index faces that aren't polar, each in its smallest cell, at chemical potentials midway between those of the film's equilibria with its two neighbouring solids. In rev-vdW-DF2's tests of this slab with Cl, CO and an adatom, a finer k-mesh than the energies' moved an energy of adsorption by up to 0.02 eV (1.2%), and more held layers by 0.05 eV (3.8%), where the percentages are of those energies' mean size. The film is taken to be this form of the crystal, though it may grow in another, or be amorphous.", "method": "Plane-wave PAW DFT in our DFT code. rev-vdW-DF2 made the structures and vibrations, from starts that learned potentials proposed, and r²SCAN+rVV10, optB88-vdW and RPBE are single points on those structures. optB88-vdW is close kin to rev-vdW-DF2, so their agreement shows little, and RPBE has no dispersion, so it binds large fragments too weakly. A star marks what is adsorbed. Each fragment is alone in its cell on a clean face, where a film that grows is crowded and rough. Energies are electronic, with no zero-point energy unless they say so. The slab is Rh48Si48, with its lowest 48 atoms held, in a cell of 1.58 nm² by 25 Å, with a dipole correction. Its k-mesh is 2×2 shifted for structures and 2×2 shifted for energies, which are extrapolated from a Gaussian smearing of 0.2 eV. Each energy had a search for lower electronic states. rev-vdW-DF2's also tested for a magnet, and the other methods have spin only where it found one. Wavenumbers are with the slab held still, so by the reduced mass the stretch of a bond to one of its atoms is too low, by up to about half where that atom is much the lighter. Reactants and products are each at their lowest found, and apart, from runs that aren't among those timed here. Atoms count as bonded within 1.22 times the sum of their covalent radii plus 0.1 Å, and hollows of different stacking aren't told apart.", "search": "The learned potential PET-MAD began 18 scans and 40 guesses with the bonds half made, and refined the lowest, which it also tried at 24 other places. Another learned potential climbed from 32 copies of the lowest tops. DFT tried 3 of the lowest paths, and a lower one may exist. Moves between sites and conformers are taken to be faster than the step. One calculator jumped between all these structures, which is the likely cause of any warning on its trajectory's energy.", "known_errors": ["Against 15 barriers of small molecules on Ru, Rh, Ir and NiAl, derived from measurements (three are those of functionals that match molecular beams, one of them RPBE), the mean absolute error was 0.41 eV (46% of the mean size) in rev-vdW-DF2, 0.50 (55%) in r²SCAN+rVV10, 0.35 (39%) in optB88-vdW and 0.16 (18%) in RPBE. On average rev-vdW-DF2 put the 7 from the gas 0.56 eV (77%) too low, the 5 splittings on the surface 0.29 eV (31%) too low and the 3 recombinations 0.28 eV (22%) too high. In rev-vdW-DF2, 29 differences between them of over 0.2 eV (0.87 on average) were 58% off, and 86% had the right sign. So rev-vdW-DF2 missed our pass mark (0.2 eV and 25%, with differences under 50% off and 85% right in sign). RPBE met it. Trends between faces are barely tested. No measured case had a halogen, a precursor or a large ligand, or was on Mo or a silicide.", "A random 162 steps were searched again on PET-MAD alone, about three times as hard and from another seed. In rev-vdW-DF2 its top was over 0.1 eV lower (about 14% of a typical barrier) in 24, and that much higher in 11. Only 10 of the lower ones were converged saddles that lead to the products, and those were at most 0.5 eV lower.", "As a test of the program alone, VASP made r²SCAN+rVV10 single points on the same structures for 1099 steps of smaller fragments without spin. Its barriers differed from our DFT code's by a mean 0.004 eV (0.6% of their mean size), and by at most 0.03."], "outcome": "On the lowest proposed path DFT found no saddle, and its start relaxed straight to the products. The top is no stationary point: DFT relaxed it with its reacting coordinates held where PET-MAD's path was highest, and with springs on any other bond within the adsorbate that was about to part.", "top_above_the_reactants_eV": {"rev-vdW-DF2": -0.07, "r²SCAN+rVV10": -0.05, "optB88-vdW": -0.03, "RPBE": -0.09, "range": "0.06 eV, of values near zero (0.04 eV without RPBE)"}, "reaction_energy_eV": {"rev-vdW-DF2": -0.65, "r²SCAN+rVV10": -0.69, "optB88-vdW": -0.64, "RPBE": -0.79, "range": "0.15 eV, 22% of their mean size (0.05 eV without RPBE)", "signs": "agree"}, "rates": {"about": "By transition-state theory, at kT/h over the highest in free energy of the top and the two sides, with no tunnelling, diffusion or count of equivalent paths. Where two fragments meet, a constant is per site, and is to be multiplied by both coverages. The adsorbate's atoms vibrate harmonically on a rigid slab, with imaginary modes and those under 50 cm⁻¹ raised to that, which understates the entropy of what is loosely bound.", "°C": [200, 300, 400], "forward": {"rev-vdW-DF2_zero_point_change_to_the_top_eV": -0.02, "rev-vdW-DF2_prefactor_over_the_top_at_300_°C_per_s": "3.6e+12", "log10_rate_constant_per_s": {"rev-vdW-DF2": [13.0, 13.1, 13.1], "r²SCAN+rVV10": [13.0, 13.1, 13.0], "optB88-vdW": [13.0, 13.0, 12.9], "RPBE": [13.0, 13.1, 13.1], "range": [0.0, 0.1, 0.2], "range_without_RPBE": [0.0, 0.1, 0.2]}}, "backward": {"rev-vdW-DF2_zero_point_change_to_the_top_eV": -0.01, "rev-vdW-DF2_prefactor_over_the_top_at_300_°C_per_s": "2.0e+12", "log10_rate_constant_per_s": {"rev-vdW-DF2": [5.7, 7.0, 7.9], "r²SCAN+rVV10": [5.3, 6.7, 7.5], "optB88-vdW": [5.9, 7.0, 7.8], "RPBE": [4.2, 5.8, 6.9], "range": [1.7, 1.2, 1.0], "range_without_RPBE": [0.6, 0.3, 0.4]}}}, "in_rev-vdW-DF2": {"apart": {"SiCl3*": "Si to 1 Rh", "Cl*": "Cl to 1 Si", "SiCl2*": "Si to 2 Rh"}, "along_the_path": {"top": {"eV_against_the_top_on_the_structures_mesh": 0.0, "parting_Si2–Cl3_Å": 2.44, "bonded": "Si to 2 Rh; Cl to 1 Si"}, "after": {"eV_against_the_top_on_the_structures_mesh": -0.67, "parting_Si2–Cl3_Å": 3.93, "bonded": "Si to 2 Rh; Cl to 1 Si"}}, "at_the_top": {"bonds_to_the_slab_Å": {"Si2–Rh(s)": [2.27, 3.03], "Cl3–Si(s)": [2.31]}, "own_bonds_Å": {"Cl1–Si2": 2.09, "Si2–Cl3": 2.44, "Si2–Cl4": 2.09}, "bader_charge_e": -0.2, "bader_charges_e": {"Cl1": -0.72, "Si2": 1.91, "Cl3": -0.67, "Cl4": -0.72}, "work_function_eV": {"clean": 4.84, "with_it": 4.95}, "d_band_centre_of_the_bonded_atoms_when_clean_eV": -2.06, "largest_move_of_a_slab_atom_Å": 0.13, "wavenumbers_cm-1": "57i 33 47 62 113 132 155 163 236 275 496 508", "structure_Å": "Cl1 0.00 0.00 2.53; Si2 0.27 -1.81 1.52; Cl3 2.53 -2.07 2.39; Cl4 -0.61 -3.22 2.77; Rh(s) 0.69 -2.28 -0.67; Rh(s) -1.93 -1.28 -0.50; Si(s) 3.01 -1.95 0.13"}}, "notes": ["Another path has a saddle in rev-vdW-DF2, at +0.24 eV from this top.", "In rev-vdW-DF2, r²SCAN+rVV10, RPBE the top lies below the reactants or the products, so the barrier is only the rise to the higher of those."], "run_times": ["a search for a fragment's poses with the learned potential PET-MAD (100 atoms): 560 s on 16 vCPUs (AMD EPYC).", "a search for a step's saddles with the learned potential PET-MAD (100 atoms): 617 s on 16 vCPUs (AMD EPYC).", "rev-vdW-DF2 search for a saddle and its ends in our DFT code, with the learned potential PET-MAD choosing the steps (100 atoms): 1,143 s on 16 vCPUs (AMD EPYC).", "rev-vdW-DF2 relaxation of a slab in our DFT code (96 atoms): 34 s on 16 vCPUs (AMD EPYC).", "rev-vdW-DF2 single point on a slab in our DFT code, with a search for lower electronic states, 3 runs (96 to 100 atoms): 30 to 242 s each on 16 vCPUs (AMD EPYC).", "r²SCAN+rVV10 single point on a slab in our DFT code, with a search for lower electronic states, 2 runs (96 to 100 atoms): 138 to 381 s each on 16 vCPUs (AMD EPYC, Intel Xeon).", "optB88-vdW single point on a slab in our DFT code, with a search for lower electronic states, 2 runs (96 to 100 atoms): 26 to 100 s each on 16 vCPUs (AMD EPYC, Intel Xeon).", "RPBE single point on a slab in our DFT code, with a search for lower electronic states, 2 runs (96 to 100 atoms): 19 to 32 s each on 16 vCPUs (AMD EPYC, Intel Xeon).", "searches for saddles and their ends with a learned potential, and not DFT (100 atoms): 30 s on one shared H100.", "rev-vdW-DF2 force constants of an adsorbate by finite differences in our DFT code (100 atoms): 542 s on 16 vCPUs (AMD EPYC)."]}